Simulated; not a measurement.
{"formula": "V3Mo7", "space_group": "C2/m", "property": "orbital make-up of the electronic states", "method": {"name": "r²SCAN, with Löwdin's projections of the states", "program": "our DFT code", "known_error": "In our tests on 61 crystals, our DFT code and VASP agreed within 0.05 eV on a centre and 1 point on a share nine times in ten, but another choice of orbitals often changes a share by 10 to 60% of itself, and typically moves a centre by 0.1 eV, or by 0.3 for an early metal's d and 0.7 for a metal's p."}, "notes": ["Our DFT code projects the states on free atoms' orbitals, made orthogonal by Löwdin's method, and our own script averages over energy, so counts and shares are approximate.", "A shell's centre is the mean energy of the middle 80% of its filled states, over all its element's atoms, and its marks are the means around their 10% and 90% points. Its count includes its share of the bonds, so a formally empty shell has one too.", "Energies are from the Fermi level, and states are counted down to −17 eV. A shell may have gaps between its marks, so its centre is a mean and needn't be a level. Weight in a distant band can pull a mark far out, and the centre too.", "Densities of states are of both spins, and are converged to about 5%, except beside narrow peaks and in dips. Those at the Fermi level are averaged over about 0.1 eV, so beside a steep edge they take in its tail.", "The rest of the states lies in shells that aren't named, such as most elements' outer s, or in no orbital, as between the atoms. Most metals' empty p shells aren't projected on, so their neighbours' counts and shares take in part of that weight."], "values": {"filled_shells": {"V 3d": {"electrons_per_atom": 3.8, "centre_eV": -1.78, "lower_mark_eV": -3.7, "upper_mark_eV": -0.5}, "Mo 4d": {"electrons_per_atom": 5.2, "centre_eV": -2.56, "lower_mark_eV": -4.3, "upper_mark_eV": -0.9}}, "states_at_the_fermi_level_per_eV_per_atom": 0.47, "mean_states_per_eV_per_atom_in_ranges_from_the_fermi_level": {"−1.5 to 0 eV": 1.11, "−0.3 to 0 eV": 0.52, "0 to 0.3 eV": 0.47, "0 to 1.5 eV": 0.74}, "shares_at_the_fermi_level_percent": {"Mo 4d": 50, "V 3d": 31, "the rest": 20}, "states_at_the_fermi_level_per_eV_per_atom_of_its_element": {"V 3d": 0.48, "Mo 4d": 0.33}}, "structure": {"cell": {"a": 13.147, "b": 4.382, "c": 5.362, "beta": 105.79}, "sites": [["V", "2a", 0, 0, 0], ["V", "4i", 0.1996, 0, 0.8047], ["Mo", "2c", 0, 0, 0.5], ["Mo", "4i", 0.1999, 0, 0.2971], ["Mo", "4i", 0.3989, 0, 0.0988], ["Mo", "4i", 0.399, 0, 0.6011]], "relaxed_in": "r²SCAN", "starting_structure": "a calculated one from the Alexandria database"}, "ground_state": {"method": "r²SCAN", "program": "our DFT code", "energy_above_hull_meV_per_atom": 7, "magnetic_order": "none"}, "notes_on_the_results": {"notes": ["Within 1.5 eV of the Fermi level the density of states, per eV and atom and averaged over about 0.1 eV, is highest (1.55) at −1.15 eV. Within 1.5 eV of the Fermi level it is lowest (0.45) at +0.05 eV."]}, "run_times": {"this_property": ["Our DFT code, r²SCAN single point with density of states (10 atoms, 567 k-points, 3,328-point k-mesh for the density of states): 64 s on 16 vCPUs (AMD EPYC)."]}}